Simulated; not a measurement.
{"step": "RhCl3* → RhCl2* + Cl*", "covered_by": "Cl*, 6 in the cell, or 5.9 a nm²", "face": "RhAl(110)", "about": "Part of a network of reactions for the thermal atomic layer deposition of RhAl on itself. The slab was cut from the crystal at rev-vdW-DF2's lattice (a = 2.990 Å), and is 6.4 Å thick, with its lowest 50% of atoms held and Al and Rh outermost. In rev-vdW-DF2 it had the lowest surface energy of 8 endings of 5 low-index faces that aren't polar, each in its smallest cell, at chemical potentials midway between those of the film's equilibria with its two neighbouring solids. In rev-vdW-DF2's tests of this slab with Cl, CO and an adatom, a finer k-mesh than the energies' moved an energy of adsorption by up to 0.04 eV (2.3%), a wider cell (where the site was the same) by 0.009 eV (0.5%), and more held layers by 0.06 eV (3.7%), where the percentages are of those energies' mean size.", "method": "Plane-wave PAW DFT in our DFT code. rev-vdW-DF2 made the structures and vibrations, from starts that learned potentials proposed, and r²SCAN+rVV10, optB88-vdW and RPBE are single points on those structures. optB88-vdW is close kin to rev-vdW-DF2, so their agreement shows little. RPBE has no dispersion, so it binds large fragments too weakly, to the slab and to each other. A star marks what is adsorbed. Energies are electronic, with no zero-point energy unless they say so. PET-MAD ran with D3 dispersion. The slab is Al32Rh32, with its lowest 32 atoms held, in a cell of 1.01 nm² by 22.5 Å, with a dipole correction. Its k-mesh is 2×2 shifted for structures and 3×3 for energies, which are extrapolated from a Gaussian smearing of 0.2 eV. Each energy had a search for lower electronic states. rev-vdW-DF2's also tested for a magnet, and the other methods have spin only where it found one. In a bond or a structure the slab's atoms are marked (s) and the layer's (l), and z is from the slab's highest atom under the layer alone. Atoms count as bonded within 1.22 times the sum of their covalent radii plus 0.1 Å, and hollows of different stacking aren't told apart. Wavenumbers are with the slab held still, so by the reduced mass the stretch of a bond to one of its atoms is too low, by up to about half where that atom is much the lighter. The layer is held still too, so the stretch of a heavy atom's bond to one of its light atoms can be several times too low. The layer's copies are spectators, and whatever the equation names is added to them. Every structure has that same count, which stay whole on the slab but are arranged anew, and its energy is taken against the layer alone, as its own search arranged it, which needn't be the lowest way. What is added can squeeze the spectators into the rest of a small cell, which can cost more than on a wide face at this coverage. Only a metal atom that is added, bare or in a complex, may bond to spectators, and not if one of its ligands is their like. Any other bond to one counts as another species, and so as another step. Whether such a layer would form, or last at a process's temperature, isn't tested here. Each reactant and product is at its lowest found, in a cell of its own with the whole layer. But RhCl3* was sought by landing the free molecule, so a lower form may lie behind a barrier. A path may pass through such a form, and the values still count from the given one.", "the_layer_alone_in_rev-vdW-DF2": {"copies_by_their_bonds": {"Cl to 1 Al and 1 Rh": 4, "Cl to 1 Al and 2 Rh": 2}}, "search": "The learned potential PET-MAD began 18 scans and 40 guesses with the bonds half made, tried tops in 64 further arrangements of the spectators, and refined the lowest. DFT tried 2 of its lowest paths, and a lower one may exist. Moves between sites, of the spectators too, are taken to be faster than the step.", "known_errors": ["Against 15 barriers of small molecules on Ru, Rh, Ir and NiAl, derived from measurements (three are those of functionals that match molecular beams, one of them RPBE), the mean absolute error was 0.41 eV (46% of the mean size) in rev-vdW-DF2, 0.50 (55%) in r²SCAN+rVV10, 0.35 (39%) in optB88-vdW and 0.16 (18%) in RPBE. On average rev-vdW-DF2 put the 7 from the gas 0.56 eV (77%) too low, the 5 splittings on the surface 0.29 eV (31%) too low and the 3 recombinations 0.28 eV (22%) too high. In rev-vdW-DF2, 29 differences between them of over 0.2 eV (0.87 on average) were 58% off, and 86% had the right sign. So rev-vdW-DF2 missed our pass mark (0.2 eV and 25%, with differences under 50% off and 85% right in sign). RPBE met it. Trends between faces are barely tested. No measured case had a halogen, a precursor or a large ligand, or was on Mo or a silicide.", "In all 26 whole reactions that were checked against tabulated enthalpies (of metal halides, carbonyls and RuO₄), all four methods put the way from the gaseous precursor to the film too far uphill, by a mean 1.6 to 1.9 eV a molecule (47% to 57% of the mean size). Their spread doesn't show this error, and how it's shared among the steps is unknown.", "That check is of clean faces. Among spectators only two values were checked, water's binding among O on Ru and CO's barrier to burning among O on Rh (with 0.44 of a layer, against the measured 0.5), and the mean absolute error was 0.18 eV (20% of the mean size) in rev-vdW-DF2, 0.33 (37%) in r²SCAN+rVV10, 0.18 (21%) in optB88-vdW and 0.27 (30%) in RPBE. These are too few for a pass.", "A lower arrangement may exist. A fragment that is no step's reactant has seldom had such a start.", "Of 161 random states and tops on covered faces, a search twice as long from another seed found one lower by over 0.1 eV for 29 (18%), by 1.12 eV at most, and only a higher one for 25. It found one for 1 of the 2 that had none.", "In 14 random cases with no spin in the narrower cells, VASP's r²SCAN+rVV10 gave the saddles' heights over their two ends within 0.008 eV of this program's on average (1.0% of their mean size), and 0.04 eV at worst."], "outcome": "The top is a saddle that was converged on DFT's forces, with a negative curvature along its mode. DFT relaxations from its two sides gave the structures before and after it. Those could stop at 0.05 eV/Å, so either may be a shelf and no true minimum.", "top_above_the_reactants_eV": {"covered": {"rev-vdW-DF2": 0.06, "r²SCAN+rVV10": 0.1, "optB88-vdW": 0.06, "RPBE": 0.07, "range": "0.04 eV, of values near zero (0.04 eV without RPBE)"}, "clean": {"rev-vdW-DF2": 0.08, "r²SCAN+rVV10": 0.24, "optB88-vdW": 0.06, "RPBE": 0.05}}, "top_above_the_free_molecule_eV": {"covered": {"rev-vdW-DF2": -3.14, "r²SCAN+rVV10": -3.17, "optB88-vdW": -3.11, "RPBE": -1.11, "range": "2.06 eV, 78% of their mean size (0.06 eV without RPBE)", "signs": "agree"}, "clean": {"rev-vdW-DF2": -4.56, "r²SCAN+rVV10": -4.73, "optB88-vdW": -4.54, "RPBE": -2.96}}, "rise_of_the_top_from_the_clean_face_eV": {"rev-vdW-DF2": 1.43, "r²SCAN+rVV10": 1.57, "optB88-vdW": 1.43, "RPBE": 1.85, "range": "0.42 eV, 27% of their mean size (0.14 eV without RPBE)", "signs": "agree"}, "rates": {"about": "By transition-state theory, at kT/h over the highest in free energy of the top and the two sides, with no tunnelling, diffusion or count of equivalent paths. Where two fragments meet, a constant is per site, and is to be multiplied by both coverages. The adsorbate's atoms vibrate harmonically on a rigid slab, with imaginary modes and those under 50 cm⁻¹ raised to that, which understates the entropy of what is loosely bound. They leave out the layer's own vibrations and the entropy of its arrangements. The products apart have no energy here, so no rise to them is counted.", "°C": [200, 300, 400], "forward": {"rev-vdW-DF2_zero_point_change_to_the_top_eV": -0.01, "rev-vdW-DF2_prefactor_over_the_top_at_300_°C_per_s": "3.2e+12", "log10_rate_constant_per_s": {"rev-vdW-DF2": [12.0, 12.1, 12.2], "r²SCAN+rVV10": [11.6, 11.8, 11.9], "optB88-vdW": [12.0, 12.1, 12.2], "RPBE": [11.8, 12.0, 12.1], "range": [0.4, 0.3, 0.3], "range_without_RPBE": [0.4, 0.3, 0.3]}}, "from_the_gas": {"about": "Of an ideal gas that is trapped at every collision, and then either leaves or takes this step, on 15 sites a nm². It assumes a free way to where the path begins, which may be a ready hole in the layer, so the real chance may be orders of magnitude lower.", "collisions_per_site_and_s_at_10_Pa": [5600.0, 5100.0, 4700.0], "log10_chance_per_collision_if_the_way_in_is_free": {"rev-vdW-DF2": [0.0, 0.0, 0.0], "r²SCAN+rVV10": [0.0, 0.0, 0.0], "optB88-vdW": [0.0, 0.0, 0.0], "RPBE": [0.0, 0.0, 0.0], "range": [0.0, 0.0, 0.0], "range_without_RPBE": [0.0, 0.0, 0.0]}}}, "in_rev-vdW-DF2": {"apart": {"RhCl3*": "Rh to 2 Al and 2 Rh; Cl to 1 Rh; Cl to 1 Al and 1 Rh", "Cl*": "Cl to 1 Al and 2 Rh"}, "along_the_path": {"before": {"eV_against_the_top_on_the_structures_mesh": -0.04, "parting_Rh1–Cl4_Å": 2.47, "bonded": "Rh to 2 Al and 2 Rh; Cl to 1 Rh; Cl to 1 Al and 1 Rh"}, "top": {"eV_against_the_top_on_the_structures_mesh": 0.0, "parting_Rh1–Cl4_Å": 2.74, "bonded": "Rh to 2 Al and 2 Rh; Cl to 1 Rh; Cl to 1 Al and 1 Rh"}, "after": {"eV_against_the_top_on_the_structures_mesh": -0.25, "parting_Rh1–Cl4_Å": 3.52, "bonded": "Rh to 2 Al and 2 Rh; Cl to 1 Rh; Cl to 2 Al and 1 Rh"}}, "at_the_top": {"bonds_to_the_slab_Å": {"Rh1–Al(s)": [2.41, 2.44], "Rh1–Rh(s)": [2.82, 2.87], "Cl3–Rh(s)": [2.42], "Cl4–Rh(s)": [2.48], "Cl4–Al(s)": [2.6]}, "own_bonds_Å": {"Rh1–Cl2": 2.27, "Rh1–Cl3": 2.26, "Rh1–Cl4": 2.74}, "bader_charge_e": -1.5, "bader_charges_e": {"Rh1": -0.3, "Cl2": -0.39, "Cl3": -0.31, "Cl4": -0.5}, "work_function_eV": {"the_layer_alone": 5.65, "with_it": 6.23}, "wavenumbers_cm-1": "26 59 79 97 108 133 139 149 213 223 334 341", "to_the_nearest_spectators_Å": ["Cl3–Cl(l) 3.11", "Cl3–Cl(l) 3.32", "Cl3–Cl(l) 3.34"], "structure_Å": "Rh1 0.00 0.00 1.72; Cl2 0.60 -0.11 3.91; Cl3 -1.47 1.66 2.17; Cl4 -0.25 -2.72 1.95; Al(s) 1.00 1.37 -0.03; Al(s) -0.90 -1.28 -0.12; Rh(s) -1.62 1.27 -0.21; Rh(s) 1.73 -1.10 -0.29; Rh(s) 0.09 -3.62 -0.32; Cl(l) -3.95 3.50 1.80; Cl(l) -4.23 -0.15 1.81; Cl(l) -0.52 4.85 1.85"}}, "doubts": ["The barrier to getting through the layer from the gas has no estimate here, and may be what limits this step.", "Some of these results are doubtful; see the notes after them."], "notes_on_the_results": {"doubts": ["In rev-vdW-DF2 4 of 5 starts of RhCl3* didn't stay as they were. The lowest of those bonded to a spectator, or changed or pushed off one, 0.39 eV below the given state, which may be short-lived.", "In rev-vdW-DF2 3 of 6 starts of RhCl3* on the clean face didn't stay as they were. The lowest of those became RhCl2* + Cl*, 0.70 eV below the given state, which may be short-lived.", "On PET-MAD 102 of 112 starts of RhCl3* on the clean face broke up, so it may split as it lands. Its state is only the lowest that stayed whole.", "On a rigid slab the saddle has no imaginary mode, so its lowest one is left out of the rates."]}, "run_times": ["a search for a fragment's layers with the learned potential PET-MAD (80 atoms): 2,173 s on 16 vCPUs (AMD EPYC).", "anneals by molecular dynamics, and relaxations with a learned potential, and not DFT (70 atoms): 98 s on one shared H100.", "relaxations with a learned potential, and not DFT (70 atoms): 1 s on one shared H100.", "rev-vdW-DF2 relaxation of a slab in our DFT code, 5 runs (70 atoms): 57 to 90 s each on 16 vCPUs (AMD EPYC, Intel Xeon).", "rev-vdW-DF2 single point on a slab in our DFT code, with a search for lower electronic states, 3 runs (70 to 74 atoms): 21 to 252 s each on 16 vCPUs (AMD EPYC, Intel Xeon).", "a search for a fragment's poses with the learned potential PET-MAD (68 atoms): 1,139 s on 16 vCPUs (Intel Xeon).", "a search for a step's saddles with the learned potential PET-MAD, 2 runs (68 to 74 atoms): 776 to 828 s each on 16 vCPUs (AMD EPYC).", "a search for a fragment's poses among spectators with the learned potential PET-MAD (74 atoms): 329 s on 16 vCPUs (AMD EPYC).", "rev-vdW-DF2 search for a saddle and its ends in our DFT code, with the learned potential PET-MAD choosing the steps (74 atoms): 736 s on 16 vCPUs (Intel Xeon).", "r²SCAN+rVV10 single point on a slab in our DFT code, with a search for lower electronic states, 2 runs (70 to 74 atoms): 107 to 242 s each on 16 vCPUs (AMD EPYC, Intel Xeon).", "optB88-vdW single point on a slab in our DFT code, with a search for lower electronic states, 2 runs (70 to 74 atoms): 41 to 61 s each on 16 vCPUs (AMD EPYC, Intel Xeon).", "RPBE single point on a slab in our DFT code, with a search for lower electronic states, 2 runs (70 to 74 atoms): 24 to 28 s each on 16 vCPUs (AMD EPYC).", "rev-vdW-DF2 force constants of an adsorbate by finite differences in our DFT code (74 atoms): 430 s on 16 vCPUs (Intel Xeon)."]}